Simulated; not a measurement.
{"formula": "Y3Bi5O12", "space_group": "I-43m", "property": "lattice thermal conductivity", "of": {"temperature_K": 300}, "method": {"name": "the phonons' Boltzmann equation with three-phonon, four-phonon and isotope scattering, and wave-like tunnelling between branches, on forces from r²SCAN", "program": "The DFT code, phono3py 4.13 and FourPhonon 1.3, with our own scripts for the force constants", "known_error": "In our test of r²SCAN near 300 K on 7 crystals with such strongly damped phonons, it was typically a factor of 1.4 from the measured value, and mostly too low."}, "notes": ["The crystal is taken as perfectly ordered, and any mixing of its elements on one kind of site, as in a solid solution, would usually lower the conductivity, and greatly if their masses differ widely.", "The conductivity is a mean over directions, for the perfect lattice as it is at 0 K, whether or not that survives to this temperature.", "The force constants were fitted to the forces in 36 randomly displaced supercells, with Born charges found by perturbation theory with r²SCAN.", "The strongest bonds set the cubic forces' share, which says little of a loosely held atom.", "The carriers' medians are weighted by the heat that each mode carries, and that of the free path needn't be the product of the other two. These medians follow whichever modes still carry the heat, so more scattering can raise them.", "Branches are counted from the lowest at each wavevector.", "The phonons' mesh has 125 wavevectors, and a listed mode's share of the heat is that of all its equivalent wavevectors together. The modes nearest Γ also stand for the longer waves that the mesh misses, so their shares, and those of the lowest frequencies, depend on the mesh.", "Tunnelling between branches is in the conductivity, and is left out of the shares of the heat and of the medians.", "The grains' walls are taken to scatter every phonon.", "An element's sites are numbered in the order in which the structure lists them.", "Wavevectors q are in the reciprocal axes of the conventional cell.", "The vibrations are calculated without spin–orbit coupling, which can shift them with such heavy atoms.", "The remaining notes are on the crystal's structure and ground state.", "With spin–orbit coupling a gap in r²SCAN is usually too narrow, so it needn't be nearer the real one than the gap without."], "caution": "Some of these results are doubtful; see the notes after them.", "values": {"conductivity_W_per_m_K": 1.2, "isotopically_pure_conductivity_W_per_m_K": 1.2, "conductivity_in_100_nm_grains_W_per_m_K": 1.0, "frequency_below_which_heat_is_carried_in_100_nm_grains_cm-1": {"50%": 33, "90%": 221}, "percent_of_heat_by_the_lowest_three_branches_in_100_nm_grains": 72, "lattice_thermal_diffusivity_mm2_per_s": 0.6, "isochoric_heat_capacity_MJ_per_m3_K": 2.06, "heat_carriers": {"median_free_path_nm": 27, "median_speed_km_per_s": 2.1, "median_lifetime_ps": 9.2, "percent_of_heat_capacity_that_carries_half_the_heat": 0.29}, "frequency_below_which_heat_is_carried_cm-1": {"50%": 33, "90%": 166}, "percent_of_heat_by_frequency_cm-1": {"0 to 50": 80, "50 to 100": 7, "100 to 150": 3, "150 to 200": 2, "200 to 250": 2, "250 to 300": 2, "over 300": 4}, "percent_of_heat_by_branch": {"1": 20, "2": 37, "3": 23, "4": 0, "5": 1, "6": 0, "7 to 120": 19}, "modes_that_carry_the_most_heat": [{"branch": 2, "at": "q = (1/5, 1/5, 0)", "equivalent_wavevectors": 12, "frequency_cm-1": 22, "speed_km_per_s": 2.3, "lifetime_ps": 34, "percent_of_heat": 25.8}, {"branch": 3, "at": "q = (1/5, 1/5, 0)", "equivalent_wavevectors": 12, "frequency_cm-1": 33, "speed_km_per_s": 3.6, "lifetime_ps": 11, "percent_of_heat": 20.4}, {"branch": 1, "at": "q = (1/5, 1/5, 0)", "equivalent_wavevectors": 12, "frequency_cm-1": 18, "speed_km_per_s": 2.1, "lifetime_ps": 16, "percent_of_heat": 9.8}, {"branch": 2, "at": "q = (2/5, 1/5, 1/5)", "equivalent_wavevectors": 24, "frequency_cm-1": 33, "speed_km_per_s": 1.8, "lifetime_ps": 7.8, "percent_of_heat": 5.1}, {"branch": 1, "at": "q = (2/5, 1/5, 1/5)", "equivalent_wavevectors": 24, "frequency_cm-1": 33, "speed_km_per_s": 2.0, "lifetime_ps": 6.3, "percent_of_heat": 5.1}, {"branch": 3, "at": "q = (2/5, 0, 0)", "equivalent_wavevectors": 6, "frequency_cm-1": 46, "speed_km_per_s": 2.7, "lifetime_ps": 4.9, "percent_of_heat": 2.1}, {"branch": 2, "at": "q = (2/5, 0, 0)", "equivalent_wavevectors": 6, "frequency_cm-1": 26, "speed_km_per_s": 2.0, "lifetime_ps": 8.4, "percent_of_heat": 2.0}, {"branch": 1, "at": "q = (2/5, 0, 0)", "equivalent_wavevectors": 6, "frequency_cm-1": 26, "speed_km_per_s": 2.0, "lifetime_ps": 8.4, "percent_of_heat": 2.0}], "heat_capacity_weighted_anharmonic_linewidth_percent_of_frequency": 5.5, "cubic_forces_at_classical_thermal_displacements_percent_of_harmonic": 16, "four_phonon_percent_of_heat_carrying_phonons_scattering": 8, "tunnelling_percent_of_conductivity": 38}, "structure": {"cell": {"a": 10.988}, "sites": [["Y", "12d", 0.25, 0.5, 0], ["Bi", "8c", 0.2387, 0.2387, 0.2387], ["Bi", "12e", 0.282, 0, 0], ["O", "24g", 0.1052, 0.1052, 0.3976], ["O", "24g", 0.1379, 0.1379, 0.6541]], "relaxed_in": "r²SCAN", "starting_structure": "a guess, made by putting other elements into another crystal's structure, and relaxing or resizing it with learned potentials"}, "ground_state": {"method": "r²SCAN", "program": "dft", "energy_above_hull_meV_per_atom": 0, "magnetic_order": "none"}, "notes_on_the_results": {"notes": ["The conductivity would be 5% higher without four-phonon scattering, and unchanged in the relaxation-time approximation.", "Our own correction for the longest sound waves, which phono3py's mesh samples poorly, gives 16% of the conductivity.", "Tunnelling isn't calculated again for the mean values without four-phonon scattering, with one isotope of each element and in grains, but is held at 0.47 W/(m K).", "By the fitted force constants, the lowest optical mode at Γ is 55 cm⁻¹, with 68% of its kinetic energy on Bi (60% on Bi2), 19% on Y and 13% on O; and the lowest mode of the waves that double the cell, at N, is 37 cm⁻¹, moving the atoms mostly across the wavevector, with 71% of its kinetic energy on Bi (46% on Bi2 and 25% on Bi1), 17% on Y and 12% on O. Under 40 cm⁻¹ the fit can be off by tens of cm⁻¹, and can hide a weak instability.", "At 300 K its phonons are strongly damped. Heat then also shifts their frequencies, which is left out, and can change the value by a third or more.", "A separate calculation of its harmonic spectrum, by frozen waves, found no imaginary mode at its own wavevectors.", "The remaining notes are on the crystal's structure and ground state.", "The ground state's band edges weren't searched for again with spin–orbit coupling, so its gap with that may be too wide.", "Without spin–orbit coupling, a wide gap in r²SCAN of an oxide of Bi is typically within about 10% of the measured edge of absorption."]}, "run_times": {"this_property": ["Drawing of randomly displaced supercells: 3 s on 4 vCPUs (AMD EPYC).", "r²SCAN single point, 40 runs: from 19 s (120 atoms, 2 k-points) to 1.9 min (200 atoms, 2 k-points) on 16 vCPUs, summing to 32 min.", "r²SCAN DFPT permittivity and Born charges with their ground state (40 atoms, 3×3×3 k-mesh, further k-points of its own for the field's response): 54 s on 16 vCPUs (AMD EPYC).", "phono3py and FourPhonon, phonon Boltzmann transport with three-phonon scattering and randomly sampled four-phonon processes, after a fit of force constants to given forces (40 atoms, 125 three-phonon q-points): 2.2 min on 16 vCPUs (AMD EPYC).", "Together these used 9.3 vCPU-hours."]}}